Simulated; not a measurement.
{"formula": "AgTeF6", "space_group": "P-31c", "property": "plasma frequency and Fermi velocity", "method": {"name": "r²SCAN", "program": "The DFT code and BoltzTraP2 26.3.1", "known_error": "In our tests on 28 metals, its plasma frequencies missed the measured ones by 13% in the median and were mostly too high, most of all in the magnets Fe and FeSn, at 1.7 and 2.6 times the measured."}, "notes": ["BoltzTraP2 interpolated the bands from 112 irreducible k-points. The sums over the Fermi surface are at 300 K, without spin–orbit coupling. The plasma frequency is Drude's, unscreened. All electrons are taken to have one mean free path λ, which isn't calculated. Correlations that make electrons heavier are left out."], "caution": "The crystal's structure or ground state is in some doubt; see the notes after the results.", "structure": {"cell": {"a": 5.625, "c": 10.541}, "sites": [["Ag", "2c", "1/3", "2/3", 0.25], ["Te", "2b", 0, 0, 0], ["F", "12i", 0.0603, 0.3114, 0.1099]], "relaxed_in": "r²SCAN", "starting_structure": "a calculated one from the Alexandria database"}, "values": {"plasma_frequency_eV": 2.05, "rms_fermi_velocity_1e5_m_per_s": 3.51, "resistivity_times_mean_free_path_1e-16_ohm_m2": 42.0, "lowest_plasma_frequency_eV": 1.86, "highest_plasma_frequency_eV": 2.38, "resistivity_times_mean_free_path_along_best_axis_1e-16_ohm_m2": 31.6, "resistivity_times_mean_free_path_along_worst_axis_1e-16_ohm_m2": 50.3}, "ground_state": {"method": "r²SCAN", "program": "dft", "energy_above_hull_meV_per_atom": 102, "magnetic_order": "none"}, "notes_on_the_results": {"notes": ["The plasma frequency is 1.86 eV in the ab plane and 2.38 along c, with a root mean square of 2.05. On their own k-mesh, these sums have 0.24 states per eV and atom at the Fermi level.", "The resistivity times λ is 50.3 × 10⁻¹⁶ Ω m² in the ab plane and 31.6 along c, with a harmonic mean of 42.0.", "The remaining notes are on the crystal's structure and ground state.", "In our runs, under 1% of the halogen-rich crystals that began from a measured structure were metals without moments. So the real crystal may distort, split its valences or take moments, and have a gap, though HSE06 seldom opened one in such a metal's own structure."]}, "run_times": {"this_property": ["r²SCAN single point with band energies, 3 runs (16 atoms, 196 k-points): from 9 s (bands at 44 k-points) to 19 s (bands at 320 k-points) on 16 vCPUs (AMD EPYC), summing to 39 s.", "BoltzTraP2, band interpolation and Boltzmann transport, 2 runs (16 atoms, 2 bands): 2 s (112 irreducible k-points) and 3 s (44 irreducible k-points) on 4 vCPUs.", "Together these used 11 vCPU-minutes."]}}